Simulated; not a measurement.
{"formula": "LaMnC", "space_group": "P-1", "property": "relaxed structure and formation energy", "method": {"name": "r²SCAN", "program": "dft", "known_error": "On magnetic metals in our tests, it missed measured formation enthalpies by 0.08 eV per atom and volumes by 2% on average. Its competing phases and elements may have used any of our builds. Put on one zero, their energies agreed within 0.13 meV per atom in nine of ten, but about one magnetic run in fifty ended in another state."}, "notes": ["A learned potential took the relaxation's first steps, and DFT finished it. No distortion of lower symmetry was looked for, except any that an order of spins or orbitals brings, so the crystal may be unstable against one.", "The hull is built from a list of measured and predicted phases of these elements, in the same method. Most of those were relaxed by a learned potential and then loosely by DFT, which in a few left the potential's cell as it was.", "In our tests the cohesive energies of 22 transition metals missed by 0.4 eV per atom on average, and a compound carries its elements' errors in proportion.", "A label such as La1 counts that element's sites, in the structure's order.", "r²SCAN can give a metal moments that are too large, or that the real one lacks, and can choose the wrong order."], "caution": "Some of these results are doubtful; see the notes after them.", "structure": {"cell": {"a": 3.833, "b": 6.314, "c": 9.305, "alpha": 88.88, "beta": 87.72, "gamma": 74.29}, "sites": [["La", "2i", 0.1072, 0.4418, 0.1698], ["La", "2i", 0.3692, 0.0554, 0.6706], ["Mn", "2i", 0.1917, 0.6258, 0.5311], ["Mn", "2i", 0.302, 0.8738, 0.0338], ["C", "2i", 0.1812, 0.1634, 0.948], ["C", "2i", 0.3291, 0.3396, 0.4453]], "relaxed_in": "r²SCAN", "before_relaxation": {"source": "a calculated one from the Alexandria database", "space_group": "Pnma", "cell": {"a": 9.409, "b": 3.754, "c": 5.866}, "sites": [["La", "4c", 0.1727, 0.25, 0.0567], ["Mn", "4c", 0.0346, 0.25, 0.6129], ["C", "4c", 0.4433, 0.25, 0.1824]]}}, "values": {"formation_energy_eV_per_atom": -0.153, "energy_above_hull_meV_per_atom": 78, "cohesive_energy_eV_per_atom": 5.08, "band_gap_eV": 0.0, "states_at_fermi_level_per_eV_per_atom": 0.28, "unenhanced_sommerfeld_coefficient_mJ_per_K2_per_mol_of_atoms": 0.66, "density_g_per_cm3": 6.31, "volume_Å3_per_atom": 18.05, "magnetic_order": "antiferromagnetic", "kind_of_order_is_decided_in_this_method": true, "net_moment_μB_per_formula_unit": 0.0, "dimensions_of_bonding": 3, "is_polar": false, "nearest_neighbours_Å": {"Mn–C": 1.92, "La–C": 2.67}, "neighbours": {"La1": "3 C (1 at 2.67, 1 at 2.69 and 1 at 2.74 Å), 7 Mn at 3.03 to 3.77 Å and 5 La at 3.32 to 3.83 Å", "La2": "3 C (1 at 2.68, 1 at 2.70 and 1 at 2.71 Å), 8 Mn at 3.16 to 3.76 Å and 5 La at 3.32 to 3.83 Å", "Mn1": "3 C (1 at 1.92, 1 at 1.93 and 1 at 1.95 Å), 2 Mn at 2.52 and 2.53 Å and 4 La at 3.03 to 3.44 Å", "Mn2": "3 C (2 at 1.93 and 1 at 1.94 Å), 2 Mn at 2.52 and 2.54 Å and 7 La at 3.16 to 3.70 Å", "C1": "3 Mn (2 at 1.93 and 1 at 1.94 Å) and 3 La (1 at 2.67, 1 at 2.69 and 1 at 2.70 Å)", "C2": "3 Mn (1 at 1.92, 1 at 1.93 and 1 at 1.95 Å) and 3 La (1 at 2.68, 1 at 2.71 and 1 at 2.74 Å)"}, "lowest_mixture_of_other_formulas": [{"formula": "La11Mn3C18", "space_group": "R-3", "share_of_atoms": 0.5, "formation_energy_eV_per_atom": -0.378, "structure_is_from": "the Materials Project"}, {"formula": "LaMn5", "space_group": "Amm2", "share_of_atoms": 0.344, "formation_energy_eV_per_atom": -0.022, "structure_is_by_analogy": true}, {"formula": "La2C", "space_group": "R-3m", "share_of_atoms": 0.156, "formation_energy_eV_per_atom": -0.223, "structure_is_by_analogy": true}], "energy_above_that_mixture_meV_per_atom": 78}, "notes_on_the_results": {"notes": ["The states at the Fermi level are averaged over about 0.1 eV. Its bands overlap so little that this average may be what gives it most of them, so they and the Sommerfeld coefficient are only rough.", "The crystal's relaxation began in space group Pnma with 12 atoms in the primitive cell, and didn't keep that symmetry.", "Through its 3 C, each La shares an edge with 1 La, and corners with 4 La (La–C–La 82 to 151°) and 9 Mn. Through its 3 C, each Mn shares edges with 2 Mn, and corners with 9 La and 2 Mn (Mn–C–Mn 162 to 163°).", "The formation energy is relative to double hcp La, antiferromagnetic δ-Mn (lower in r²SCAN than its usual form) and graphite.", "Another structure of this formula, one from Alexandria in space group P4/nmm, lies 10 meV per atom below the crystal. That structure has a formation energy of −0.163 eV per atom and 17.6 Å³ per atom, and is listed with 6 atoms in its primitive cell. On its own mesh of k-points, that structure's gap is zero in r²SCAN.", "It has no gap, as the valence and conduction bands overlap, by at least 0.16 eV."]}, "run_times": {"relaxation_and_ground_state": ["The learned potential PET-OMat, first guess at the structure, which DFT may not use (12 atoms): 13 s on 4 vCPUs (AMD EPYC).", "r²SCAN single point, 3 runs (12 atoms): from 15 s (48 k-points, spin-polarised) to 18 s (210 k-points, light settings) on 4 vCPUs (AMD EPYC), summing to 50 s.", "r²SCAN single point, 57 runs (spin-polarised): from 7 s (12 atoms, 240 k-points, light settings) to 6.1 min (48 atoms, 140 k-points) on 16 vCPUs, summing to 27 min.", "r²SCAN relaxation, 16 runs (spin-polarised): from 21 s (12 atoms, 168 k-points, 8 steps) to 5.0 min (24 atoms, 120 k-points, 14 steps) on 16 vCPUs (AMD EPYC), summing to 24 min.", "r²SCAN single point with band energies, 3 runs (24 atoms, 240 k-points, spin-polarised): from 54 s (bands at 22 k-points) to 2.6 min (bands at 298 k-points) on 16 vCPUs (AMD EPYC), summing to 4.4 min.", "Together these used 15 vCPU-hours."]}}